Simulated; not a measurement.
{"formula": "Cd4Te3Se", "space_group": "P-43m", "property": "piezoelectric response", "method": {"name": "r²SCAN+rVV10, from the Berry phases and stresses of strained cells, the Born charges and the vibrations at Γ, at 0 K, with the response to a field in r²SCAN", "program": "dft", "known_error": "In our tests of r²SCAN on three crystals like wurtzite, d₃₃ was 2 to 20% from the measured one, and a soft crystal's coefficients, or those whose electrons' and atoms' parts largely cancel, can be much further off."}, "notes": ["The coefficients are the independent ones of one domain, in Voigt's notation, with x along a and y in the plane of a and b. e is for a held strain, and d for a free crystal.", "The values leave out spin–orbit coupling.", "The remaining notes are on the crystal's structure and ground state.", "Without spin–orbit coupling, a narrow gap in r²SCAN+rVV10 of a compound of Sb, Te, Hg or Tl can be too wide as well as too narrow.", "With spin–orbit coupling a gap in r²SCAN+rVV10 is usually too narrow, so it needn't be nearer the real one than the gap without."], "caution": "Some of these results are doubtful; see the notes after them.", "structure": {"cell": {"a": 6.414}, "sites": [["Cd", "4e", 0.2409, 0.2409, 0.2409], ["Te", "3c", 0, 0.5, 0.5], ["Se", "1a", 0, 0, 0]], "relaxed_in": "r²SCAN+rVV10", "starting_structure": "an ordered model of a disordered alloy, made by putting other elements into a structure from the Materials Project or the Crystallography Open Database and relaxing it with the learned potential PET-OMat"}, "values": {"largest_longitudinal_e_C_per_m2": 0.13, "largest_longitudinal_d_pC_per_N": 3.2, "largest_shear_d_pC_per_N": 5.6, "size_of_hydrostatic_d_pC_per_N": 0.0, "largest_longitudinal_g_mV_m_per_N": 34.5, "largest_thickness_coupling_k2_percent": 0.2, "largest_shear_thickness_coupling_k2_percent": 0.6, "largest_clamped_film_e31f_C_per_m2": 0.12, "largest_harvesting_figure_GPa": 0.2, "e_C_per_m2": {"e14": -0.11}, "d_pC_per_N": {"d14": -5.6}, "elastic_constants_GPa": {"C11": 55.9, "C12": 40.0, "C44": 19.5}}, "ground_state": {"method": "r²SCAN+rVV10", "program": "dft", "energy_above_hull_meV_per_atom": 11, "magnetic_order": "none"}, "notes_on_the_results": {"notes": ["The longitudinal e is largest in size along [111], at −0.13 C/m². Of that, +0.72 comes from the electrons with the atoms held, and −0.85 from the atoms' shifts, to which the vibration at 144 cm⁻¹ (48% Cd and 48% Te, by kinetic energy) gives −0.64.", "A plate's most nearly longitudinal thickness vibration has a coupling k² of up to 0.2%, with the plate's normal along [111]. Along it, the static permittivity with the cell held is 10.5, and the stiffness against stretching is 71 GPa. A shear thickness vibration's k² is up to 0.6%, with the normal along [110]. Its motion is along (x, y, z) = (0.00, 0.00, 1.00), with an e of 0.11 C/m² in size and a stiffness at zero field of 19.5 GPa. The static permittivity along that normal is 10.5.", "In a film that its substrate holds in the plane, the transverse coefficient e₃₁,f, which is the charge on its faces for a stretch in the plane, is up to 0.12 C/m² in size, with the film's normal along [111]. With that normal, e₃₁,f is +0.12 C/m² for any stretch in the plane. Of the +0.12, −0.69 comes from the electrons with the atoms held, and +0.81 from the atoms' shifts, to which the vibration at 144 cm⁻¹ (48% Cd and 48% Te, by kinetic energy) gives +0.61. The harvesting figure e₃₁,f²/ε is up to 0.2 GPa, with the normal along [111], where the film's relative permittivity is 10.5.", "In size, the largest longitudinal d is 3.2 pC/N, along [111]. The largest voltage coefficient g of a plate with electrodes on its faces, which is d over the free crystal's permittivity, both along its normal, is 34.5 mV m/N, along [111]. The largest shear coefficient of any cut is 5.6 pC/N in size, with the field along [001], and the shear in the plane normal to the field. The crystal isn't polar, so an equal pressure on all sides gives no polarisation.", "The electrons' and the atoms' parts largely cancel, so e and the figures that follow from it are rough."]}, "run_times": {"this_property": ["r²SCAN+rVV10 finite-difference Γ-point phonons with their ground state (8 atoms, 5×5×5 k-mesh): 41 s on 16 vCPUs (AMD EPYC).", "r²SCAN DFPT permittivity and Born charges with their ground state (8 atoms, 5×5×5 k-mesh, 7×7×7 k-mesh for the density and further k-points of its own for the field's response): 41 s on 16 vCPUs (AMD EPYC).", "r²SCAN+rVV10 single point with Berry-phase polarisation, 3 runs (8 atoms, 5×5×5 k-mesh): 34 to 68 s each on 4 vCPUs (AMD EPYC), summing to 2.7 min.", "Together these used 33 vCPU-minutes."]}}